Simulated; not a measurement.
{"formula": "Sc6RuZn3", "space_group": "P2_1/m", "property": "orbital make-up of the electronic states", "method": {"name": "r²SCAN, with Löwdin's projections of the states", "program": "our DFT code", "known_error": "In our tests on 61 crystals, our DFT code and VASP agreed within 0.05 eV on a centre and 1 point on a share nine times in ten, but another choice of orbitals often changes a share by 10 to 60% of itself, and typically moves a centre by 0.1 eV, or by 0.3 for an early metal's d and 0.7 for a metal's p."}, "notes": ["Our DFT code projects the states on free atoms' orbitals, made orthogonal by Löwdin's method, and our own script averages over energy, so counts and shares are approximate.", "A shell's centre is the mean energy of the middle 80% of its filled states, over all its element's atoms, and its marks are the means around their 10% and 90% points. Its count includes its share of the bonds, so a formally empty shell has one too.", "In our tests against measurement (in arXiv:1505.05245 and arXiv:2007.11150), r²SCAN put the d states of Zn and Cd 1.6 to 3.2 eV too high.", "Energies are from the Fermi level, and states are counted down to −12 eV, or −17 for Sc 3d and Zn 3d. A shell may have gaps between its marks, so its centre is a mean and needn't be a level. Weight in a distant band can pull a mark far out, and the centre too.", "Densities of states are of both spins, and are converged to about 5%, except beside narrow peaks and in dips. Those at the Fermi level are averaged over about 0.1 eV, so beside a steep edge they take in its tail.", "The rest of the states lies in shells that aren't named, such as most elements' outer s, or in no orbital, as between the atoms. Most metals' empty p shells aren't projected on, so their neighbours' counts and shares take in part of that weight.", "The d shell of Sc is wide enough to take in part of the neighbours' states, so its weight in the filled states and at the Fermi level can be too high."], "structure": {"cell": {"a": 8.228, "b": 4.738, "c": 10.433, "beta": 109.11}, "sites": [["Sc", "2e", 0.0252, 0.25, 0.4099], ["Sc", "2e", 0.2662, 0.25, 0.0031], ["Sc", "2e", 0.3751, 0.25, 0.3404], ["Sc", "2e", 0.3842, 0.25, 0.6374], ["Sc", "2e", 0.6523, 0.25, 0.1728], ["Sc", "2e", 0.8302, 0.25, 0.834], ["Ru", "2e", 0.5409, 0.25, 0.9015], ["Zn", "2e", 0.093, 0.25, 0.7201], ["Zn", "2e", 0.7314, 0.25, 0.5299], ["Zn", "2e", 0.9809, 0.25, 0.1322]], "relaxed_in": "r²SCAN", "starting_structure": "a calculated one from the Alexandria database"}, "values": {"filled_shells": {"Sc 3d": {"electrons_per_atom": 2.0, "centre_eV": -1.46, "lower_mark_eV": -3.7, "upper_mark_eV": -0.3}, "Ru 4d": {"electrons_per_atom": 7.5, "centre_eV": -2.24, "lower_mark_eV": -3.0, "upper_mark_eV": -1.4}, "Zn 3d": {"electrons_per_atom": 9.9, "centre_eV": -7.15, "lower_mark_eV": -7.4, "upper_mark_eV": -6.9}}, "states_at_the_fermi_level_per_eV_per_atom": 0.41, "mean_states_per_eV_per_atom_in_ranges_from_the_fermi_level": {"−1.5 to 0 eV": 0.72, "−0.3 to 0 eV": 0.56, "0 to 0.3 eV": 0.67, "0 to 1.5 eV": 0.92}, "shares_at_the_fermi_level_percent": {"Sc 3d": 74, "Ru 4d": 2, "Zn 3d": 1, "the rest": 23}, "states_at_the_fermi_level_per_eV_per_atom_of_its_element": {"Sc 3d": 0.5, "Ru 4d": 0.096, "Zn 3d": 0.011}}, "ground_state": {"method": "r²SCAN", "program": "our DFT code", "energy_above_hull_meV_per_atom": 32, "magnetic_order": "none"}, "notes_on_the_results": {"notes": ["Within 1.5 eV of the Fermi level the density of states, per eV and atom and averaged over about 0.1 eV, is highest (1.26) at +1.45 eV. Within 1.5 eV of the Fermi level it is lowest (0.41) at the Fermi level."]}, "run_times": {"this_property": ["Our DFT code, r²SCAN single point with density of states (20 atoms, 160 k-points, 882-point k-mesh for the density of states): 70 s on 16 vCPUs (AMD EPYC)."]}}